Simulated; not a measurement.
{"series": "Scattering at the faces of Cu (fcc), with a thin quenched layer of Si3N4", "what_changes": "the face", "about": "These values are gathered from the members' own records, and the series may have further members that aren't given here. A pair of members is compared in the methods that have both. The methods disagree on it if two put it in opposite orders, each by more than any stated margin, and it's otherwise too close to tell if one is within that margin. Signs are counted likewise. A percentage is null where the mean size is within the margin. Agreement between methods doesn't show that they're right.", "quantities": [{"quantity": "drift_lost", "methods_and_checks": ["Plane-wave PAW DFT in the DFT code gave the probabilities with which the face reflects each Bloch state at the Fermi level of a half-infinite crystal into each other one. Boltzmann's equation then gave what that costs a current along the face, with the crystal's own band velocities and one mean free path for all states. Nothing is fitted. Structures were relaxed in r²SCAN (with rVV10 under a sheet), in cells about 1 nm wide, but for steps and ordered layers. A learned potential first relaxed any defects and roughness, and annealed or melted any cover that was laid at random, which may have ordered. All methods share those structures. Faces and their endings were chosen by their geometry, and not by their energies. drift_lost is 0 for a face that keeps every electron's velocity along it, and 1 for a diffuse one, and it passes 1 where electrons are turned back. One minus it is the specularity that gives a thick film the same resistivity under Fuchs' boundary condition on this crystal's own Fermi surface. That isn't the one that the free-electron formula would fit, nor the share that keeps its wavevector. The added resistivity times the thickness is for one such face on a film that is much thicker than the mean free path, and doesn't depend on that path. Both are means over the current's directions in the face, unless one is named. A point defect's cross-section is the rise in drift_lost over the flat bare face's, times the area for each defect. The atoms are frozen. Left out are roughness on scales beyond the cell, any conduction by surface states or by a covering layer itself, collisions while an electron lingers at the face, and a thin film's own quantised bands. This method missed its lab check. The main method differed from 14 measured rises in resistivity of thin single-crystal films, of 6 elemental metals, by a factor of 1.8 on average (all too low), with a guessed roughness or cover and the other face diffuse. In the one magnet it was over fourfold too low. It differed from 12 measured effects of covering or roughening a face by a factor of 2.0 on average, and on differences between one metal's covers did hardly better than predicting none. Nearly all of those measurements are from one laboratory. No compound has a firm check. Earlier calculations of scattering at faces missed too. For adsorbates in eight small cells, a cutoff of 570 eV, a thicker slab and a denser self-consistent mesh each moved drift_lost by at most 1.5%, four times the summed k-points by at most 3% (but one bare face's by 7%), and a deeper and finer relaxation by at most 6%. Cells 1.5 times as wide moved it by at most 3% for four rough faces and by +13% for an oxidised one, and raised four lone adsorbates' cross-sections by 0 to 23%. A smearing of 0.2 eV can itself change a face's reflections. Quantum wave packets, in tight-binding models fitted to DFT, were run on wide unrelaxed films 4 to 10 nm thick, with a lifetime of 15 fs. Their rise over the bulk's resistivity was the following multiple of this model's for the same finite film: 1.07 to 1.4 for rough Cu(111) and Cu(100), 1.4 to 1.6 for rough Rh(111), 1.6 to 2.4 for rough Mo(100), 0.8 to 0.9 for flat Cu(111), 1.2 to 1.3 for flat Rh(111), and 1.6 to 1.9 for flat Mo(100). On flat Cu(100) they gave a rise of 2 to 4%, where this model gives under 0.5%."], "members": [{"member": "Cu(111)", "r²SCAN": 0.92, "PBEsol": 0.926, "LAK": 0.908}, {"member": "Cu(100)"}, {"member": "Cu(110)", "r²SCAN": 0.734, "PBEsol": 0.733, "LAK": 0.73}]}, {"quantity": "one face's added resistivity times the film's thickness, in µΩ cm nm", "methods_and_checks": ["Plane-wave PAW DFT in the DFT code gave the probabilities with which the face reflects each Bloch state at the Fermi level of a half-infinite crystal into each other one. Boltzmann's equation then gave what that costs a current along the face, with the crystal's own band velocities and one mean free path for all states. Nothing is fitted. Structures were relaxed in r²SCAN (with rVV10 under a sheet), in cells about 1 nm wide, but for steps and ordered layers. A learned potential first relaxed any defects and roughness, and annealed or melted any cover that was laid at random, which may have ordered. All methods share those structures. Faces and their endings were chosen by their geometry, and not by their energies. drift_lost is 0 for a face that keeps every electron's velocity along it, and 1 for a diffuse one, and it passes 1 where electrons are turned back. One minus it is the specularity that gives a thick film the same resistivity under Fuchs' boundary condition on this crystal's own Fermi surface. That isn't the one that the free-electron formula would fit, nor the share that keeps its wavevector. The added resistivity times the thickness is for one such face on a film that is much thicker than the mean free path, and doesn't depend on that path. Both are means over the current's directions in the face, unless one is named. A point defect's cross-section is the rise in drift_lost over the flat bare face's, times the area for each defect. The atoms are frozen. Left out are roughness on scales beyond the cell, any conduction by surface states or by a covering layer itself, collisions while an electron lingers at the face, and a thin film's own quantised bands. This method missed its lab check. The main method differed from 14 measured rises in resistivity of thin single-crystal films, of 6 elemental metals, by a factor of 1.8 on average (all too low), with a guessed roughness or cover and the other face diffuse. In the one magnet it was over fourfold too low. It differed from 12 measured effects of covering or roughening a face by a factor of 2.0 on average, and on differences between one metal's covers did hardly better than predicting none. Nearly all of those measurements are from one laboratory. No compound has a firm check. Earlier calculations of scattering at faces missed too. For adsorbates in eight small cells, a cutoff of 570 eV, a thicker slab and a denser self-consistent mesh each moved drift_lost by at most 1.5%, four times the summed k-points by at most 3% (but one bare face's by 7%), and a deeper and finer relaxation by at most 6%. Cells 1.5 times as wide moved it by at most 3% for four rough faces and by +13% for an oxidised one, and raised four lone adsorbates' cross-sections by 0 to 23%. A smearing of 0.2 eV can itself change a face's reflections. Quantum wave packets, in tight-binding models fitted to DFT, were run on wide unrelaxed films 4 to 10 nm thick, with a lifetime of 15 fs. Their rise over the bulk's resistivity was the following multiple of this model's for the same finite film: 1.07 to 1.4 for rough Cu(111) and Cu(100), 1.4 to 1.6 for rough Rh(111), 1.6 to 2.4 for rough Mo(100), 0.8 to 0.9 for flat Cu(111), 1.2 to 1.3 for flat Rh(111), and 1.6 to 1.9 for flat Mo(100). On flat Cu(100) they gave a rise of 2 to 4%, where this model gives under 0.5%."], "members": [{"member": "Cu(111)", "r²SCAN": 10.73, "PBEsol": 10.7, "LAK": 10.67}, {"member": "Cu(100)"}, {"member": "Cu(110)", "r²SCAN": 9.66, "PBEsol": 9.61, "LAK": 9.63}]}]}